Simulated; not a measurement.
{"formula": "Ni3(AsO4)2", "space_group": "P2_1/c", "property": "Bader charges", "method": {"name": "r²SCAN+U (U = 2.4 eV on Ni), with Bader's analysis of the density", "program": "our DFT code", "known_error": "In our tests on over 100 crystals, our DFT code's and VASP's mean charges of an element differed by 0.01 e in the median, and by about 0.3 e at most, in perchlorates, where our DFT code's match a calculation with all the electrons."}, "notes": ["A Bader charge is not an oxidation state: in a salt it's usually smaller, and in an alloy it also counts how the atoms share the space.", "Our own script averages the atoms' charges, and gives any maximum of the density on a bond between two like atoms of a non-metal or metalloid to those atoms.", "The remaining notes are on the crystal's structure and ground state.", "In our tests on oxides of divalent Mn or Ni, the gap in r²SCAN with a U was mostly too narrow, by up to 1.8 eV.", "r²SCAN+U can choose the wrong magnetic order, or give one to a crystal that really has none."], "structure": {"cell": {"a": 5.776, "b": 9.574, "c": 10.203, "beta": 92.88}, "sites": [["Ni", "4e", 0.1162, 0.1348, 0.4657], ["Ni", "4e", 0.358, 0.1364, 0.216], ["Ni", "4e", 0.3614, 0.6228, 0.5578], ["As", "4e", 0.1254, 0.0561, 0.7953], ["As", "4e", 0.3663, 0.6565, 0.8812], ["O", "4e", 0.1139, 0.0044, 0.1325], ["O", "4e", 0.1179, 0.0072, 0.6356], ["O", "4e", 0.1327, 0.2329, 0.8057], ["O", "4e", 0.1553, 0.7326, 0.965], ["O", "4e", 0.368, 0.019, 0.3815], ["O", "4e", 0.3727, 0.5111, 0.3771], ["O", "4e", 0.3839, 0.7251, 0.729], ["O", "4e", 0.3969, 0.2444, 0.5468]], "relaxed_in": "r²SCAN+U (U = 2.4 eV on Ni)", "starting_structure": "a measured one from the Crystallography Open Database"}, "values": {"mean_charges_e": {"Ni": 1.39, "As": 2.79, "O": -1.22}, "mean_basin_volumes_Å3": {"Ni": 8.8, "As": 7.6, "O": 12.4}}, "ground_state": {"method": "r²SCAN+U", "program": "our DFT code", "energy_above_hull_meV_per_atom": 0, "magnetic_order": "antiferromagnetic"}, "run_times": {"this_property": ["Our DFT code, r²SCAN+U single point with Bader charges (52 atoms, 72 k-points, spin-polarised): 6.2 min on 16 vCPUs (AMD EPYC)."]}}